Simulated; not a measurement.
{"defect": "Zn in place of Si", "place": "1.9 Å into the amorphous SiO₂ from interface 2, amorphous InGaZnO₄ over amorphous SiO₂", "stack": "amorphous SiO₂ on amorphous InGaZnO₄ (model 2)", "series": ["Zn on the Si site of amorphous SiO₂ in a stack of amorphous SiO₂ on amorphous InGaZnO₄ (model 2), by its depth at interface 2, amorphous InGaZnO₄ over amorphous SiO₂"], "model": "The clean cell has 245 atoms and is 11.0 × 11.0 Å in the plane. It repeats 14 Å of amorphous InGaZnO₄ and 13 Å of amorphous SiO₂, with no vacuum. The periodic stack has 14 Å of amorphous InGaZnO₄ and 13 Å of amorphous SiO₂, with two abrupt interfaces and no hydrogen. Both glasses were melted and quenched together, with walls to keep their cations from mixing, on the learned potential NEP89, and then annealed on the learned potential PET-MAD, while a restraint kept the layers from polarising along the normal. This one was chosen from 8 that r²SCAN relaxed, by their energies, gaps, built-in fields and odd coordinations. r²SCAN aged it by keeping whichever of 280 local disturbances lowered it, and relaxed its atoms and its period at a fixed area. It is one model of many possible local structures.", "method": "Plane-wave PAW DFT in our DFT code, with waves that fade out about a cutoff of 510 eV and end at 561, the one k-point (¼, ¼, ¼) and 0.01 eV of Gaussian smearing. The meta-GGA r²SCAN and the screened hybrid HSE06 each relaxed all the atoms, at a fixed lattice. The learned potential PET-MAD, which knows no charge, relaxed 98 starts near this site and proposed 32 forms. Rough neutral single points, and then the relaxed states' orbitals, suggested which charges could be stable with the Fermi level between about -0.8 and 4.2 eV on HSE06's scale below. No charge past ±4 was tried, nor past ±2 in a cell that differs from the clean one only by an O atom or an added H. r²SCAN relaxed the likeliest forms, and some that were built by rule, with the charge 0, −1 or −2. In each charge that it held, it also relaxed any new form among the lowest two that another learned potential found from those forms and 32 or more distortions. That search had two rounds, whose starts and forms are counted together, repeats included. The second had more and other distortions, and handed up to twice as many forms to r²SCAN. HSE06 relaxed the lowest of them and further starts, with the charge 0, −1 or −2. Each charge's lowest state was then solved again, in every functional, with a free spin and a search for lower electronic states. A charge counts only if it stays at the defect. Its periodic images are removed by this study's own solution of Komsa and Pasquarello's model, with a Gaussian charge and a fitted dipole between layers of calculated permittivity, lined up at the far atoms. As a check, HSE06 relaxed each state again in a cell of twice the area, without that search. A layer's band edges are calculated apart, in the same functional on a k-mesh, and lined up by the potential at its inner atoms. They are the bulk material's, and lack a thin layer's confinement, though a monolayer's are those of the lone sheet. A crystal's have r²SCAN's shift from spin–orbit coupling, which nothing else has, and a glass's lie in the tails of its bands. No energy has vibrations or temperature.", "known_errors": "Against 10 measured levels of dangling bonds at Si and SiC under SiO₂, HSE06 was 0.58 eV off on average (28% of the gap). That failed our check, as it did no better between like cases than predicting no change. On Si its +1/0 levels were on average 0.31 eV too low (28%), and its 0/−1 levels 0.13 eV too high (12%). On SiC those of a C adatom over a second-layer C, which may not be the measured centre, were 2.01 eV too high (62%). Against 46 measured levels of main-group defects in bulk crystals, placed in the middle of such stacks' channels, HSE06 gave a value for 43, and was 0.13 eV off on average (7% of the gap). That missed our marks, but beat predicting no change between like cases. Against 24 measured levels of transition metals placed likewise, HSE06 was 0.18 eV off on average (13% of the gap). That passed our check. Against 9 measured levels in insulators, which are less surely assigned, HSE06 gave a value for 7, and was 0.54 eV off on average (8% of the insulator's calculated gap), mostly too low. That missed our marks, but beat predicting no change between like cases. Against 36 measured valence offsets at insulators, HSE06 was 0.73 eV off on average (36% of their size), mostly too low. That missed our marks, but beat predicting no change between like cases. HSE06's isotropic hyperfine couplings were a median of 22% from 9 measured ones. That missed our marks, but beat predicting no change between like cases. This stack's HSE06 barrier for holes from amorphous InGaZnO₄ into amorphous SiO₂, as a mean over its interfaces, is 0.48 eV (30%) under one laboratory's measurement. A 4×4 k-mesh moved r²SCAN's formation energies of seven defects by up to 0.03 eV (about 1%) in a stack on Si that is 12 Å wide, and a Si vacancy's by 0.18 eV (about 5%) in one of 11 Å. The search for forms had one round unless the method says two, and it can miss a lower one, above all in a glass. After one round, a harder search put some charge over 0.1 eV lower in r²SCAN in 18 of 70 random defects, by 0.55 eV on average (19% of those formation energies) and up to 1.3. After two, a third round did so in 8 of 50 others, by 0.47 eV on average (23% of those formation energies) and up to 1.0. A state with fewer than two unpaired electrons had our DFT code's light search for lower electronic states, and its standard one lowered none of 180 such states. In 139 defects, VASP's r²SCAN levels on the same structures differed by 0.02 eV on average (0.8% of the first layer's HSE06 gap).", "notes": ["In HSE06 these atoms have left their sites in the clean stack, by up to 2.6 Å: in charge 0, O123; in charge −1 and −2, Zn246, O123 and O196. The energies and levels of such a charge include that rearrangement.", "In HSE06's charge 0 the stack's own anions have bonded to each other (O123–O216), which takes two holes. A level that makes such a bond may be the stack's own, and the search reaches it beside only some defects.", "A cell of twice the area moves HSE06's energy of charge −2 by +0.16 eV, so the values aren't converged to better than that.", "In a cell of twice the area, charge −2 relaxed to other bonds, which is part of its change there.", "The defect may have further levels in its own layer's wider gap, since a charge whose orbital lies in the bands of amorphous InGaZnO₄ can't be kept on it here."], "conventions": "Edges, levels and orbitals count from each functional's own valence edge of amorphous InGaZnO₄, where that layer comes nearest to the defect. A formation energy has the Fermi level there, and exchanges atoms with hcp Zn and Si. A solid element has its r²SCAN structure, a dense k-mesh, and no spin unless it's Cr, Mn, Fe, Co or Ni. A hybrid's energy for a metal is a doubtful zero, as the program often warned there of an unstable state, and its search lowered Co and Ni by 0.1 to 0.3 eV an atom. Atoms keep their numbers in the clean stack. The near atoms' places count from the defect's centre, with z across the layers. Each is at its periodic image nearest that, so a bond may cross the cell's edge. An IAO charge is an atom's charge in our DFT code's intrinsic atomic orbitals. A distortion includes any shift of whole layers against each other, which so small a cell can exaggerate.", "the_site_in_the_clean_stack_in_HSE06": {"atoms": [{"atom": "Si159", "bonds_angstrom": ["O 1.596", "O 1.598", "O 1.621", "O 1.639"], "bond_angles_degrees": [104.2, 105.7, 108.4, 111.4, 112.9, 113.6], "iao_charge": 1.79}]}, "band_edges_eV": {"HSE06": {"amorphous InGaZnO₄": {"valence": 0.0, "conduction": 2.62}, "amorphous SiO₂": {"valence": -0.83, "conduction": 6.64}}, "HISS": {"amorphous InGaZnO₄": {"valence": 0.0, "conduction": 3.55}, "amorphous SiO₂": {"valence": -0.98, "conduction": 7.56}}, "TASK": {"amorphous InGaZnO₄": {"valence": 0.0, "conduction": 2.47}, "amorphous SiO₂": {"valence": -1.04, "conduction": 7.45}}, "r²SCAN": {"amorphous InGaZnO₄": {"valence": 0.0, "conduction": 1.51}, "amorphous SiO₂": {"valence": -0.81, "conduction": 5.55}}}, "lowest held charges as the Fermi level rises through the gap of amorphous InGaZnO₄": {"HSE06": ["0", "−2"], "HISS": ["0", "−2"], "TASK": ["0", "−1", "−2"], "r²SCAN": ["0", "−1", "−2"]}, "charge_transition_levels": [{"charges": "0/−1", "eV": {"HSE06": 1.93, "HISS": 2.5, "TASK": 0.54, "r²SCAN": 0.76}, "against amorphous InGaZnO₄": {"in the gap": ["HSE06", "HISS", "TASK", "r²SCAN"]}, "in_HSE06": {"both_charges_can_be_the_lowest": false, "mass_weighted_distortion_angstrom_root_u": 22.6, "note": "The two charges differ in their bonds, so the distortion and any relaxation energy include that rebonding, which may have a barrier.", "from the edges of amorphous InGaZnO₄, eV": {"over_valence": 1.93, "under_conduction": 0.69}, "from the edges of amorphous SiO₂, eV": {"over_valence": 2.76, "under_conduction": 4.71}, "eV in a cell of twice the area": 1.99}}, {"charges": "0/−2", "eV": {"HSE06": 1.72, "HISS": 2.2, "TASK": 0.61, "r²SCAN": 0.8}, "against amorphous InGaZnO₄": {"in the gap": ["HSE06", "HISS", "TASK", "r²SCAN"]}, "in_HSE06": {"both_charges_can_be_the_lowest": true, "mass_weighted_distortion_angstrom_root_u": 22.4, "note": "The two charges differ in their bonds, so the distortion and any relaxation energy include that rebonding, which may have a barrier.", "from the edges of amorphous InGaZnO₄, eV": {"over_valence": 1.72, "under_conduction": 0.9}, "from the edges of amorphous SiO₂, eV": {"over_valence": 2.56, "under_conduction": 4.92}, "eV in a cell of twice the area": 1.77}}, {"charges": "−1/−2", "eV": {"HSE06": 1.52, "HISS": 1.89, "TASK": 0.68, "r²SCAN": 0.84}, "against amorphous InGaZnO₄": {"in the gap": ["HSE06", "HISS", "TASK", "r²SCAN"]}, "in_HSE06": {"both_charges_can_be_the_lowest": false, "mass_weighted_distortion_angstrom_root_u": 4.2, "from the edges of amorphous InGaZnO₄, eV": {"over_valence": 1.52, "under_conduction": 1.11}, "from the edges of amorphous SiO₂, eV": {"over_valence": 2.35, "under_conduction": 5.12}, "at the fixed atoms of charge −1": {"vertical_level_eV": 3.18, "relaxation_energy_eV": 1.66}, "at the fixed atoms of charge −2": {"vertical_level_eV": 0.43, "relaxation_energy_eV": 1.09}, "eV in a cell of twice the area": 1.55}}], "U = E(q+1) + E(q−1) − 2E(q), in eV, by q": {"−1": {"HSE06": -0.41, "HISS": -0.61, "TASK": 0.14, "r²SCAN": 0.08}}, "charge_states": [{"charge": "0", "formation_energy_eV": {"HSE06": 7.31, "HISS": 7.69, "r²SCAN": 7.41}, "in_HSE06": {"net_spin_moment_mu_B": 0, "atoms": [{"atom": "Zn246", "bonds_angstrom": {"O112": 1.828, "O124": 1.891, "O196": 2.143, "O123": 2.189}, "bond_angles_degrees": [90.6, 95.8, 102.1, 106.6, 112.3, 136.6], "iao_charge": 1.51}, {"atom": "Zn53", "bonds_angstrom": {"O227": 1.936, "O135": 2.001, "O124": 2.143, "O68": 2.191}, "bond_angles_degrees": [75.8, 85.5, 97.3, 100.6, 127.2, 151.6], "iao_charge": 1.52, "iao_charge_in_the_clean_stack": 1.53}, {"atom": "O73", "bonds_angstrom": {"Ga2": 1.797, "In25": 2.031}, "bond_angles_degrees": [133.9], "iao_charge": -0.84, "iao_charge_in_the_clean_stack": -0.91}], "new_bonds_angstrom": {"Zn53–O124": 2.14, "O112–Zn246": 1.83, "O123–O216": 1.44, "O123–Zn246": 2.19, "O124–Zn246": 1.89, "O196–Zn246": 2.14}, "broken_bonds_angstrom": {"Zn53–O73": 3.4}, "largest_move_of_a_host_atom_angstrom": {"within 5 Å": 1.21, "beyond": 0.53}, "included_correction_for_periodic_images_eV": -0.01, "near_atoms_angstrom": {"Zn246": [0.0, 0.0, 0.0], "O112": [1.65, 0.22, -0.75], "O124": [-0.69, -0.34, 1.73], "O196": [-1.53, 1.05, -1.08], "O123": [-0.65, -1.9, -0.87], "Si146": [2.54, 0.73, 0.46], "O92": [1.61, 1.46, 1.6], "O216": [-1.63, -1.49, -1.86], "Si162": [-2.59, -0.22, -1.31], "Si175": [-1.88, 2.56, -0.43], "Zn43": [-0.35, -2.01, 2.62], "O100": [-3.33, -0.45, 0.05], "O206": [-0.56, 3.32, 0.02], "In31": [-2.73, 0.01, 1.99], "O125": [3.31, -0.57, 1.15], "Si163": [0.2, -3.15, -1.64], "Zn53": [-0.03, 0.65, 3.51], "O227": [-0.99, 2.31, 3.25], "O68": [-1.98, -0.19, 4.05], "O135": [1.41, 1.25, 4.76], "Ga2": [-2.36, 0.52, 5.75], "O73": [-1.08, 1.39, 6.66], "In25": [0.24, 0.84, 8.11]}}, "change of HSE06's formation energy in a cell of twice the area, eV": 0.07, "higher_forms_without_the_electronic_search": {"r²SCAN": [{"eV_higher": 0.28, "net_spin_moment_mu_B": 0, "new_bonds_angstrom": {"Zn47–O69": 2.25, "Zn53–O124": 2.15, "O112–Zn246": 1.83, "O123–O216": 1.45, "O124–Zn246": 1.89, "O196–Zn246": 2.25, "O216–Zn246": 2.08}, "broken_bonds_angstrom": {"Zn53–O73": 3.45}}, {"eV_higher": 1.12, "net_spin_moment_mu_B": 0, "new_bonds_angstrom": {"Zn47–O69": 2.29, "Zn53–O124": 2.08, "O112–Zn246": 1.83, "O123–O176": 1.52, "O124–Zn246": 1.91, "Si163–O216": 1.8, "O196–Zn246": 2.17, "O216–Zn246": 2.15}, "broken_bonds_angstrom": {"Zn42–O176": 2.39, "Zn53–O73": 3.41}}, {"eV_higher": 1.5, "net_spin_moment_mu_B": 0, "new_bonds_angstrom": {"Zn53–O92": 2.22, "Zn53–O124": 2.19, "Zn53–O139": 2.27, "O112–Zn246": 1.82, "O123–Zn246": 1.88, "O124–Zn246": 2.06, "O216–Zn246": 1.85}, "broken_bonds_angstrom": {"Zn53–O73": 3.63}}]}}, {"charge": "−1", "formation_energy_eV": {"HSE06": 9.24, "HISS": 10.19, "r²SCAN": 8.17}, "in_HSE06": {"net_spin_moment_mu_B": 1, "atoms": [{"atom": "Zn246", "bonds_angstrom": {"O112": 1.887, "O216": 1.968, "O196": 2.037, "O124": 2.057}, "bond_angles_degrees": [92.4, 107.1, 108.9, 109.9, 113.5, 122.6], "iao_charge": 1.54}, {"atom": "O216", "bonds_angstrom": {"Si162": 1.616, "Zn246": 1.968}, "bond_angles_degrees": [116.1], "iao_charge": -0.77, "iao_charge_in_the_clean_stack": -0.92}, {"atom": "O100", "bonds_angstrom": {"Si162": 1.604, "In31": 2.153}, "bond_angles_degrees": [139.5], "iao_charge": -0.75, "iao_charge_in_the_clean_stack": -0.93}, {"atom": "In22", "bonds_angstrom": {"O209": 2.091, "O227": 2.103, "O196": 2.133, "O81": 2.172, "O83": 2.338}, "iao_charge": 1.22, "iao_charge_in_the_clean_stack": 1.26}, {"atom": "O92", "bonds_angstrom": {"Si146": 1.647, "Zn50": 1.962, "Zn53": 2.198}, "bond_angles_degrees": [94.2, 109.9, 139.1], "iao_charge": -1.15, "iao_charge_in_the_clean_stack": -1.03}, {"atom": "O206", "bonds_angstrom": {"Si175": 1.574, "Zn42": 1.879}, "bond_angles_degrees": [144.7], "iao_charge": -1.12, "iao_charge_in_the_clean_stack": -0.91}, {"atom": "Zn42", "bonds_angstrom": {"O206": 1.879, "O209": 1.95, "O137": 2.012, "O176": 2.096}, "bond_angles_degrees": [91.1, 100.3, 109.9, 113.1, 113.3, 125.0], "iao_charge": 1.53, "iao_charge_in_the_clean_stack": 1.51}, {"atom": "O236", "bonds_angstrom": {"Zn43": 1.971, "Zn54": 1.971, "In39": 2.075, "In26": 2.278}, "bond_angles_degrees": [92.7, 94.2, 98.7, 111.2, 111.9, 134.3], "iao_charge": -1.12, "iao_charge_in_the_clean_stack": -1.22}], "new_bonds_angstrom": {"In22–O196": 2.13, "In26–O236": 2.28, "Zn42–O206": 1.88, "Zn53–O92": 2.2, "Zn53–O124": 2.07, "O112–Zn246": 1.89, "O123–Si162": 1.62, "O124–Zn246": 2.06, "O196–Zn246": 2.04, "O216–Zn246": 1.97}, "broken_bonds_angstrom": {"In22–O92": 2.86, "In22–O206": 3.09, "Zn42–O236": 3.18, "Zn45–O63": 2.63, "Zn53–O68": 2.51, "Zn53–O73": 3.74, "Si162–O196": 4.34}, "largest_move_of_a_host_atom_angstrom": {"within 5 Å": 2.55, "beyond": 0.65}, "hirshfeld_spins": {"O216": 0.56, "O100": 0.39}, "hyperfine_couplings_MHz": [{"atom": "O216", "isotope": "O-17", "isotropic": -32.9, "principal_values": [-224.5, 61.8, 64.1]}, {"atom": "O100", "isotope": "O-17", "isotropic": -28.0, "principal_values": [-167.0, 41.1, 42.0]}, {"atom": "Si162", "isotope": "Si-29", "isotropic": 52.2, "principal_values": [50.4, 51.9, 54.3]}, {"atom": "Zn246", "isotope": "Zn-67", "isotropic": -11.4, "principal_values": [-13.5, -11.1, -9.6]}], "localised_orbitals": [{"eV": 2.25, "spin": "down", "filling": 0.0, "share_on_the_near_atoms": 0.96, "largest_shares": {"O216": 0.53, "O100": 0.37}}], "included_correction_for_periodic_images_eV": -0.06, "near_atoms_angstrom": {"Zn246": [-0.08, 0.91, 0.04], "O112": [1.58, 0.23, -0.57], "O124": [-0.7, -0.15, 1.69], "O216": [-1.43, 0.64, -1.37], "O123": [-1.13, -1.99, -1.24], "Si146": [2.53, 0.6, 0.64], "Si162": [-2.2, -0.78, -1.35], "O92": [1.64, 1.32, 1.82], "O196": [-0.47, 2.9, 0.16], "O100": [-3.04, -0.42, -0.03], "Zn43": [-0.45, -1.86, 2.56], "In31": [-2.71, 0.2, 2.0], "Zn53": [0.14, 0.78, 3.33], "Si163": [0.01, -3.06, -1.68], "O125": [3.31, -0.73, 1.22], "O176": [-0.34, -3.53, 1.55], "Si175": [-2.01, 3.44, -0.11], "O227": [-1.01, 2.39, 3.29], "In22": [0.08, 3.7, 2.06], "Zn50": [2.83, 2.2, 3.11], "O236": [-1.3, -2.81, 4.06], "O206": [-2.1, 4.96, 0.27], "O81": [1.57, 3.73, 3.64], "Zn42": [-2.0, -4.8, 1.68], "O83": [1.44, 5.47, 1.35], "In39": [-3.11, -1.94, 4.59], "In26": [0.02, -1.85, 5.64], "O209": [-1.12, 5.11, 3.03], "O137": [-3.85, -4.23, 2.21], "Zn54": [-0.49, -4.59, 4.33]}}, "change of HSE06's formation energy in a cell of twice the area, eV": 0.13, "higher_forms_without_the_electronic_search": {"r²SCAN": [{"eV_higher": 0.35, "net_spin_moment_mu_B": 1, "new_bonds_angstrom": {"In22–O196": 2.09, "In26–O236": 2.27, "Zn42–O206": 2.03, "Zn47–O69": 2.27, "Zn53–O124": 2.08, "Zn53–O139": 2.21, "O112–Zn246": 1.88, "O123–Si162": 1.68, "O124–Zn246": 1.99, "Si175–O216": 1.84, "O196–Zn246": 2.15, "O216–Zn246": 2.02}, "broken_bonds_angstrom": {"In22–O92": 2.71, "In22–O206": 3.0, "Zn42–O236": 3.43, "Zn45–O63": 2.71, "Zn53–O73": 3.61, "Si162–O196": 3.98}}, {"eV_higher": 0.57, "net_spin_moment_mu_B": 1, "new_bonds_angstrom": {"Zn53–O92": 2.26, "Zn53–O124": 2.07, "O112–Zn246": 1.84, "O123–Zn246": 1.93, "O124–Zn246": 2.0, "O216–Zn246": 2.0}, "broken_bonds_angstrom": {"Zn53–O68": 2.38, "Zn53–O73": 3.7}}, {"eV_higher": 0.69, "net_spin_moment_mu_B": 1, "new_bonds_angstrom": {"Zn53–O92": 2.21, "Zn53–O124": 2.17, "Zn53–O139": 2.29, "O112–Zn246": 1.83, "O123–Zn246": 1.87, "O124–Zn246": 2.06, "O216–Zn246": 1.87}, "broken_bonds_angstrom": {"Zn53–O73": 3.71}}]}}, {"charge": "−2", "formation_energy_eV": {"HSE06": 10.75, "HISS": 12.09, "r²SCAN": 9.01}, "in_HSE06": {"net_spin_moment_mu_B": 0, "atoms": [{"atom": "Zn246", "bonds_angstrom": {"O216": 1.865, "O112": 1.883, "O196": 2.084, "O124": 2.205}, "bond_angles_degrees": [96.4, 104.5, 106.9, 111.4, 114.7, 122.6], "iao_charge": 1.52}, {"atom": "In22", "bonds_angstrom": {"O227": 2.097, "O209": 2.1, "O196": 2.117, "O81": 2.187, "O83": 2.367}, "iao_charge": 1.22, "iao_charge_in_the_clean_stack": 1.26}, {"atom": "O92", "bonds_angstrom": {"Si146": 1.644, "Zn50": 1.95, "Zn53": 2.151}, "bond_angles_degrees": [97.1, 109.6, 137.1], "iao_charge": -1.15, "iao_charge_in_the_clean_stack": -1.03}, {"atom": "O206", "bonds_angstrom": {"Si175": 1.578, "Zn42": 1.872}, "bond_angles_degrees": [145.3], "iao_charge": -1.12, "iao_charge_in_the_clean_stack": -0.91}, {"atom": "Zn42", "bonds_angstrom": {"O206": 1.872, "O209": 1.956, "O137": 2.016, "O176": 2.082}, "bond_angles_degrees": [90.0, 100.3, 109.6, 111.7, 114.9, 125.4], "iao_charge": 1.53, "iao_charge_in_the_clean_stack": 1.51}, {"atom": "O236", "bonds_angstrom": {"Zn54": 1.962, "Zn43": 1.983, "In39": 2.083, "In26": 2.252}, "bond_angles_degrees": [93.8, 94.6, 100.0, 110.5, 111.0, 134.8], "iao_charge": -1.11, "iao_charge_in_the_clean_stack": -1.22}, {"atom": "Zn45", "bonds_angstrom": {"O228": 1.901, "O72": 1.94, "O189": 2.04, "O187": 2.081}, "bond_angles_degrees": [87.7, 88.7, 104.0, 108.2, 114.4, 146.5], "iao_charge": 1.5, "iao_charge_in_the_clean_stack": 1.5}, {"atom": "O63", "bonds_angstrom": {"Ga13": 1.871, "Ga7": 1.872, "In27": 2.415}, "bond_angles_degrees": [113.3, 117.5, 125.3], "iao_charge": -0.86, "iao_charge_in_the_clean_stack": -0.89}], "new_bonds_angstrom": {"In22–O196": 2.12, "In26–O236": 2.25, "Zn42–O206": 1.87, "Zn53–O92": 2.15, "Zn53–O124": 2.03, "O112–Zn246": 1.88, "O123–Si162": 1.68, "O124–Zn246": 2.2, "O196–Zn246": 2.08, "O216–Zn246": 1.86}, "broken_bonds_angstrom": {"In22–O92": 2.84, "In22–O206": 3.08, "Zn42–O236": 3.22, "Zn45–O63": 2.7, "Zn53–O68": 2.58, "Zn53–O73": 3.82, "Si162–O196": 4.22}, "largest_move_of_a_host_atom_angstrom": {"within 5 Å": 2.57, "beyond": 0.66}, "localised_orbitals": [{"eV": 1.23, "spin": "both", "filling": 1.0, "share_on_the_near_atoms": 0.95, "largest_shares": {"O216": 0.55, "O100": 0.22}}], "included_correction_for_periodic_images_eV": 0.15, "near_atoms_angstrom": {"Zn246": [-0.05, 0.89, -0.16], "O112": [1.67, 0.22, -0.54], "O124": [-0.66, -0.16, 1.68], "O216": [-1.3, 0.64, -1.53], "O123": [-1.19, -1.98, -1.21], "Si162": [-2.2, -0.63, -1.3], "Si146": [2.57, 0.6, 0.68], "O92": [1.69, 1.34, 1.85], "O196": [-0.43, 2.92, 0.13], "Zn43": [-0.44, -1.85, 2.55], "O100": [-3.14, -0.57, 0.0], "In31": [-2.71, 0.09, 1.87], "Zn53": [0.17, 0.79, 3.28], "Si163": [-0.05, -3.0, -1.66], "O125": [3.35, -0.72, 1.28], "O176": [-0.33, -3.55, 1.59], "Si175": [-1.97, 3.42, -0.14], "In22": [0.09, 3.68, 2.04], "O227": [-0.95, 2.41, 3.34], "Zn50": [2.88, 2.24, 3.11], "O236": [-1.28, -2.81, 4.07], "O206": [-2.08, 4.94, 0.25], "O81": [1.6, 3.74, 3.62], "Zn42": [-1.98, -4.81, 1.65], "O83": [1.46, 5.48, 1.34], "In39": [-3.11, -1.95, 4.56], "In26": [0.03, -1.85, 5.63], "O209": [-1.1, 5.1, 3.02], "O137": [-3.84, -4.28, 2.2], "O189": [1.68, -4.56, 3.98], "Zn54": [-0.48, -4.58, 4.29], "O228": [0.28, -3.8, 6.2], "Zn45": [1.91, -4.75, 6.0], "O187": [0.88, 4.5, 6.45], "Ga13": [2.78, -1.82, 8.07], "O72": [3.81, -4.81, 6.39], "O63": [2.5, -3.65, 8.38], "Ga7": [0.93, -4.01, 9.33], "In27": [4.24, -5.33, 8.42]}}, "change of HSE06's formation energy in a cell of twice the area, eV": 0.16, "higher_forms_without_the_electronic_search": {"r²SCAN": [{"eV_higher": 0.8, "net_spin_moment_mu_B": 0, "new_bonds_angstrom": {"In26–O236": 2.25, "Zn43–O123": 2.09, "Zn53–O92": 2.26, "Zn53–O124": 2.07, "Zn53–O139": 2.28, "O112–Zn246": 1.84, "O123–Zn246": 1.97, "O124–Zn246": 2.24, "O216–Zn246": 1.87}, "broken_bonds_angstrom": {"In26–O115": 2.67, "Zn43–O236": 2.83, "Zn53–O73": 3.8}}, {"eV_higher": 0.91, "net_spin_moment_mu_B": 0, "new_bonds_angstrom": {"Zn53–O92": 2.21, "Zn53–O124": 2.08, "O112–Zn246": 1.87, "O123–Zn246": 1.91, "O124–Zn246": 2.14, "O216–Zn246": 1.88}, "broken_bonds_angstrom": {"Zn53–O68": 2.36, "Zn53–O73": 3.81}}]}}], "to_add_to_HSE06's_formation_energies_eV": {"with Si from amorphous SiO₂ that is in equilibrium with the element O": -8.58}, "agreement_of_the_functionals": {"formation_energies_of_one_sign": "3 of 3"}, "run_times": ["r²SCAN relaxation in our DFT code, 28 runs (245 atoms): 64 to 784 s each on 16 vCPUs (AMD EPYC, AMD EPYC 9755, Intel Xeon, Intel Xeon 6975P-C).", "search of the defect's forms with the learned potential PET-MAD, 2 runs (245 atoms): 425 to 555 s each on 16 vCPUs (AMD EPYC).", "r²SCAN single point with a search for lower states in our DFT code, 6 runs (245 atoms): 119 to 273 s each on 16 vCPUs (AMD EPYC).", "r²SCAN rough single points on the proposed forms in our DFT code, 8 runs (245 atoms): 46 to 331 s each on 16 vCPUs (AMD EPYC, Intel Xeon, Intel Xeon 6975P-C).", "relaxations with a learned potential, and not DFT, 6 runs (245 atoms): 8 to 20 s each on one shared H100.", "HSE06 relaxation in our DFT code, 3 runs (245 atoms): 499 to 1,088 s each on 16 vCPUs (AMD EPYC, Intel Xeon).", "HSE06 single point with a search for lower states in our DFT code (245 atoms): 36 s on one H200.", "HSE06 relaxation in our DFT code (245 atoms): 679 s on 32 vCPUs (AMD EPYC).", "HSE06 single point with a search for lower states in our DFT code, 3 runs (245 atoms): 761 to 2,043 s each on 32 vCPUs (AMD EPYC, Intel Xeon).", "HISS single point with a search for lower states in our DFT code, 3 runs (245 atoms): 63 to 79 s each on one H100.", "HISS single point with a search for lower states in our DFT code (245 atoms): 61 s on one H200.", "TASK single point with a search for lower states in our DFT code, 3 runs (245 atoms): 13 to 24 s each on one H100.", "TASK single point with a search for lower states in our DFT code (245 atoms): 170 s on 16 vCPUs (AMD EPYC).", "HSE06 single point with a search for lower states in our DFT code, 2 runs (245 atoms): 67 to 110 s each on one H100.", "r²SCAN relaxation in our DFT code (245 atoms): 14 s on one H100.", "HSE06 relaxation in our DFT code (490 atoms): 28 s on one H200.", "HSE06 relaxation in our DFT code, 3 runs (490 atoms): 52 to 151 s each on one H100."]}